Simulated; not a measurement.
{"formula": "KCe2Br6", "space_group": "C2/m", "property": "effective masses", "method": {"name": "r²SCAN+U without spin–orbit coupling or phonons, as the bare bands' conductivity masses, averaged over each edge's carriers at 300 K", "program": "The DFT code and BoltzTraP2 26.3.1"}, "notes": ["A carrier's mass is the harmonic mean over directions.", "The distance to the next band is the least at one k-point, among the states within 0.1 eV of the edge.", "A density-of-states mass is that of one band with both spins which would hold as many carriers.", "The moments are held in their order, which a real crystal may have lost at 300 K. Another order, even of nearly the same energy, can halve or double a heavy mass.", "Values are capped at 50 mₑ. A heavier mass is only rough, and the interpolation's noise can make it far too light.", "These masses can depend strongly on the U, and with the same U two codes differed by a quarter in one of our tests. Real carriers in such a crystal may hop as small polarons, which are left out.", "Coordinates of k are in the reciprocal axes of the conventional cell.", "The remaining notes are on the crystal's structure and ground state.", "In our tests on UO₂, CeO₂ and CeF₃, the gap in r²SCAN+U was about 1 to 3 eV too narrow (against the measured gaps in Chen and Kaltsoyannis, J. Phys. Chem. C 126, 11426, 2022; Lukens et al., Chemical Science, 2023; and Itoh et al., Journal of Luminescence, 2009).", "r²SCAN+U can choose the wrong magnetic order, or give one to a crystal that really has none."], "caution": "Some of these results are doubtful; see the notes after them.", "structure": {"cell": {"a": 7.808, "b": 13.443, "c": 6.937, "beta": 90.26}, "sites": [["K", "2a", 0, 0, 0], ["Ce", "4h", 0, 0.3365, 0.5], ["Br", "4i", 0.3582, 0, 0.7443], ["Br", "8j", 0.1786, 0.1804, 0.2603]], "relaxed_in": "r²SCAN+U (U = 1 eV on Ce)", "starting_structure": "a calculated one from the Alexandria database"}, "values": {"electron_mass_mₑ": 11, "electron_masses_by_direction_mₑ": {"along b": 4.9, "along a": 13, "along c": "over 50"}, "electron_density_of_states_mass_mₑ": 6.8, "effective_density_of_conduction_states_at_300_K_per_cm3": 4.5e+20, "conduction_bottom_at": "zone-boundary point k = (0, 1, 0)", "distance_to_the_next_conduction_band_of_its_spin_eV": 0.3, "distance_to_the_conduction_bottom_of_the_other_spin_eV": 0.59, "hole_mass_mₑ": "over 50", "hole_masses_by_direction_mₑ": {"at 6° from a": 43, "at 6° from the normal to the ab plane": "over 50", "along b": "over 50"}, "hole_density_of_states_mass_mₑ": 15, "effective_density_of_valence_states_at_300_K_per_cm3": 1.4e+21, "valence_top_at": "near k = (0.27, 1, −0.4)", "distance_to_the_next_valence_band_of_its_spin_eV": 0.99, "distance_to_the_valence_top_of_the_other_spin_eV": "over 3"}, "ground_state": {"method": "r²SCAN+U", "program": "dft", "energy_above_hull_meV_per_atom": 32, "magnetic_order": "ferromagnetic", "kind_of_order_is_decided_in_this_method": false}, "notes_on_the_results": {"notes": ["Electrons, whose edge lies at the zone-boundary point k = (0, 1, 0): 4.90 mₑ along b, 13.3 along a and 180 along c, with a harmonic mean of 10.5. Their density-of-states mass, that of one band with both spins which would hold as many carriers as all their valleys do, is 6.80 mₑ. At the edge's own wavevector, the next band of its spin lies 0.40 eV higher. Among the states within 0.1 eV of the edge, that vertical distance falls to about 0.30 eV. The other spin's edge lies about 0.59 eV higher.", "Holes, whose edge lies at a point near k = (0.27, 1, −0.4): 43.1 mₑ at 6° from a, 130 at 6° from the normal to the ab plane and 160 along b, with a harmonic mean of 80. Their density-of-states mass, that of one band with both spins which would hold as many carriers as all their valleys do, is 14.7 mₑ. At the edge's own wavevector, the next band of its spin lies 1.07 eV lower. Among the states within 0.1 eV of the edge, that vertical distance falls to about 0.99 eV. The other spin's edge lies about 4.49 eV lower.", "HSE06 puts the conduction bottom at zone-boundary point k = (0.5, 0.5, 0), so the electrons' masses may differ from these.", "HSE06 puts the valence top at zone-boundary point k = (0, 0, 0.5), so the holes' masses may differ from these.", "The gap of these bands, 0.12 eV, is well under HSE06's, 0.65, so their edges may be other states than the real ones, or have other shapes.", "The conduction band may be cerium's 4f, which r²SCAN misplaces.", "The remaining notes are on the crystal's structure and ground state.", "The crystal's structure is within 0.1 Å of space group P-31m.", "The crystal's relaxation began in space group C2/c with 18 atoms in the primitive cell, and ended within 0.03 Å of the higher symmetry of space group C2/m.", "The magnetic order is undecided, since the lowest states are too close to rank with confidence."], "on_the_method": {"known_error": "We have no test on magnets or on bands as narrow as its electrons' and holes', whose masses depend strongly on the functional and the U, and whose real carriers often hop as small polarons."}}, "run_times": {"this_property": ["r²SCAN+U single point with band energies, 5 runs (9 atoms, 120 k-points, spin-polarised): from 30 s (bands at 46 k-points) to 2.6 min (bands at 1 k-point) on 16 vCPUs, summing to 5.3 min.", "BoltzTraP2, band interpolation and Boltzmann transport (9 atoms, 4 bands, 190 irreducible k-points): 2 s on 4 vCPUs (Intel Xeon).", "Together these used 86 vCPU-minutes."]}}